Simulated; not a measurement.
{"formula": "CaSn2Sb", "space_group": "P4/mmm", "property": "Bader charges", "method": {"name": "r²SCAN+rVV10, with Bader's analysis of the density", "program": "our DFT code", "known_error": "In our tests on over 100 crystals, our DFT code's and VASP's mean charges of an element differed by 0.01 e in the median, and by about 0.3 e at most, in perchlorates, where our DFT code's match a calculation with all the electrons."}, "notes": ["A Bader charge is not an oxidation state: in a salt it's usually smaller, and in an alloy it also counts how the atoms share the space.", "Our own script averages the atoms' charges, and gives any maximum of the density on a bond between two like atoms of a non-metal or metalloid to those atoms.", "Electrons between the atoms, as in an electride, count as an atom's unless the density has a maximum there.", "The values leave out spin–orbit coupling."], "structure": {"cell": {"a": 4.576, "c": 5.1}, "sites": [["Ca", "1a", 0, 0, 0], ["Sn", "2e", 0, 0.5, 0.5], ["Sb", "1c", 0.5, 0.5, 0]], "relaxed_in": "r²SCAN+rVV10", "starting_structure": "a calculated one from the Alexandria database"}, "values": {"mean_charges_e": {"Ca": 1.35, "Sn": -0.25, "Sb": -0.85}, "mean_basin_volumes_Å3": {"Ca": 14.3, "Sn": 29.2, "Sb": 34.0}}, "ground_state": {"method": "r²SCAN+rVV10", "program": "our DFT code", "energy_above_hull_meV_per_atom": 123, "magnetic_order": "none"}, "run_times": {"this_property": ["Our DFT code, r²SCAN+rVV10 single point with Bader charges (4 atoms, 2,016 k-points): 22 s on 4 vCPUs (AMD EPYC)."]}}